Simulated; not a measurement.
{"formula": "TiVAs2", "space_group": "P-3m1", "property": "relaxed structure and formation energy", "method": {"name": "r²SCAN", "program": "dft", "known_error": "On magnetic metals in our tests, it missed measured formation enthalpies by 0.08 eV per atom and volumes by 2% on average. Its competing phases and elements may have used any of our builds. Put on one zero, their energies agreed within 0.13 meV per atom in nine of ten, but about one magnetic run in fifty ended in another state."}, "notes": ["A learned potential took the relaxation's first steps, and DFT finished it. No distortion of lower symmetry was looked for, except any that an order of spins or orbitals brings, so the crystal may be unstable against one.", "The hull is built from a list of measured and predicted phases of these elements, in the same method. Most of those were relaxed by a learned potential and then loosely by DFT, which in a few left the potential's cell as it was.", "In our tests the cohesive energies of 22 transition metals missed by 0.4 eV per atom on average, and a compound carries its elements' errors in proportion.", "The states at the Fermi level are averaged over about 0.1 eV.", "The formation energy is relative to ω-Ti (lower in r²SCAN than its usual form), bcc V and black As (not its usual form).", "Our list of phases has no other structure of this formula, so none was compared.", "The relaxed crystal is itself among the listed phases, one from the Materials Project.", "A non-collinear magnetic order, of which none was calculated, may be lower.", "r²SCAN can give a metal moments that are too large, or that the real one lacks, and can choose the wrong order."], "caution": "Some of these results are doubtful; see the notes after them.", "structure": {"cell": {"a": 3.62, "c": 6.082}, "sites": [["Ti", "1a", 0, 0, 0], ["V", "1b", 0, 0, 0.5], ["As", "2d", "1/3", "2/3", 0.2526]], "relaxed_in": "r²SCAN", "before_relaxation": {"source": "a calculated one from the Materials Project", "space_group": "P-3m1", "cell": {"a": 3.522, "c": 6.257}, "sites": [["Ti", "1a", 0, 0, 0], ["V", "1b", 0, 0, 0.5], ["As", "2d", "1/3", "2/3", 0.2575]]}}, "values": {"formation_energy_eV_per_atom": -0.853, "energy_above_hull_meV_per_atom": 6, "cohesive_energy_eV_per_atom": 4.63, "band_gap_eV": 0.0, "states_at_fermi_level_per_eV_per_atom": 0.53, "unenhanced_sommerfeld_coefficient_mJ_per_K2_per_mol_of_atoms": 1.25, "density_g_per_cm3": 5.98, "volume_Å3_per_atom": 17.26, "magnetic_order": "antiferromagnetic", "kind_of_order_is_decided_in_this_method": true, "net_moment_μB_per_formula_unit": 0.0, "dimensions_of_bonding": 3, "is_polar": false, "nearest_neighbours_Å": {"V–As": 2.58, "Ti–As": 2.59}, "neighbours": {"Ti": "6 As at 2.59 Å and 2 V at 3.04 Å [TiAs₆ octahedron]", "V": "6 As at 2.58 Å and 2 Ti at 3.04 Å [VAs₆ octahedron]", "As": "3 V at 2.58 Å and 3 Ti at 2.59 Å"}, "shortest_distances_of_other_pairs_Å": {"Ti–Ti": 3.62, "V–V": 3.62}, "lowest_mixture_of_other_formulas": [{"formula": "TiAs", "space_group": "P6_3/mmc", "share_of_atoms": 0.5, "formation_energy_eV_per_atom": -1.06, "structure_is_from": "the Materials Project"}, {"formula": "VAs", "space_group": "Cmcm", "share_of_atoms": 0.5, "formation_energy_eV_per_atom": -0.658, "structure_is_from": "the Materials Project"}], "energy_above_that_mixture_meV_per_atom": 6}, "notes_on_the_results": {"notes": ["Through its 6 As, Ti shares faces with 2 V, edges with 6 Ti, and corners with 12 V. Through its 6 As, V shares faces with 2 Ti, edges with 6 V, and corners with 12 Ti.", "In its magnetic order, a distortion strains the crystal by up to 0.2% and shifts atoms by up to 0.04 Å, which is averaged out in the structure that is given."]}, "run_times": {"relaxation_and_ground_state": ["The learned potential PET-OMat, first guess at the structure, which DFT may not use (4 atoms): 7 s on 4 vCPUs (Intel Xeon).", "r²SCAN single point, 8 runs: from 5 s (4 atoms, 847 k-points, light settings) to 16 s (8 atoms, 450 k-points, spin-polarised, light settings) on 4 vCPUs (AMD EPYC), summing to 81 s.", "r²SCAN single point, 7 runs (spin-polarised): from 9 s (8 atoms, 486 k-points, light settings) to 83 s (16 atoms, 1,152 k-points) on 16 vCPUs (AMD EPYC), summing to 3.7 min.", "r²SCAN relaxation (4 atoms, 726 k-points, spin-polarised, 5 steps): 22 s on 4 vCPUs (AMD EPYC).", "r²SCAN relaxation, 3 runs (spin-polarised): from 19 s (8 atoms, 288 k-points, 6 steps) to 31 s (16 atoms, 126 k-points, 6 steps) on 16 vCPUs (AMD EPYC), summing to 80 s.", "r²SCAN single point with band energies (16 atoms, 1,152 k-points, bands at 216 k-points, spin-polarised): 2.1 min on 16 vCPUs (AMD EPYC).", "Together these used 2.0 vCPU-hours."]}}